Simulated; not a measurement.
{"formula": "Ra2MgF6", "space_group": "I4/mmm", "property": "electric field gradients and quadrupole couplings", "method": {"name": "r²SCAN", "program": "dft", "known_error": "In our tests on 74 crystals, 83 quadrupole couplings of various elements lay typically 10% from the measured ones, and within 25% four times in five, though small ones can be far off."}, "notes": ["The gradients are for atoms at rest. Vzz is the tensor's principal value of largest size. A coupling is the size of eQVzz/h, for the isotope's tabulated quadrupole moment Q (Stone, IAEA, INDC(NDS)-0833, 2021). A site's number counts its element's sites in the structure's order.", "We haven't compared a gradient at Ra with measurement, so the known error doesn't cover it.", "The values leave out spin–orbit coupling.", "The remaining notes are on the crystal's structure and ground state.", "Nearly all the compounds of Ra from which the hull is built are copies of like elements' compounds, so a missing competing phase is likelier than usual.", "The gap of a halide in r²SCAN is typically 25 to 35% too narrow, by our tests."], "values": {"sites": {"Ra": {"Vzz_1e21_V_per_m2": -0.75, "asymmetry": 0.0}, "Mg": {"Vzz_1e21_V_per_m2": -2.13, "asymmetry": 0.0, "Vzz_axis": "along c (towards a neighbouring F)", "isotope": "25Mg", "quadrupole_coupling_size_MHz": 10.2, "highest_NQR_line_MHz": 3.07}, "F1": {"Vzz_1e21_V_per_m2": 3.87, "asymmetry": 0.04}, "F2": {"Vzz_1e21_V_per_m2": 1.49, "asymmetry": 0.0}, "F3": {"Vzz_1e21_V_per_m2": 0.47, "asymmetry": 0.0}}}, "structure": {"cell": {"a": 4.111, "c": 16.788}, "sites": [["Ra", "4e", 0, 0, 0.3517], ["Mg", "2a", 0, 0, 0], ["F", "4c", 0, 0.5, 0], ["F", "4d", 0, 0.5, 0.25], ["F", "4e", 0, 0, 0.1145]], "relaxed_in": "r²SCAN", "starting_structure": "a guess, made by putting other elements into another crystal's structure, with its cell estimated from like compounds, by learned potentials and a fit to DFT's volumes"}, "ground_state": {"method": "r²SCAN", "program": "dft", "energy_above_hull_meV_per_atom": 0, "magnetic_order": "none"}, "run_times": {"this_property": ["r²SCAN single point with electric field gradients (9 atoms, 243 k-points): 19 s on 4 vCPUs (Intel Xeon)."]}}